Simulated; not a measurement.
{"formula": "Sc6Fe2Co", "space_group": "Immm", "property": "magnetic ground state among collinear orders", "method": {"name": "r²SCAN", "program": "dft", "known_error": "On metals of V to Ni other than oxides and halides in our tests, it told rightly whether a magnet has a net moment or is an antiferromagnet in 82 of 96, made strong magnets' net moments 14% too large on average, and gave moments to 13 of 22 that have no magnetic order. Its competing phases and elements may have used any of our builds. Put on one zero, their energies agreed within 0.13 meV per atom in nine of ten, but about one magnetic run in fifty ended in another state."}, "notes": ["The moments are spins alone, and a site's is that within a sphere whose radius is about 0.4 of its atom's shortest bond.", "A label such as Sc1 counts that element's sites, in the structure's order.", "The polarisation is averaged over about 0.1 eV.", "Moments that are too large can reverse the polarisation's sign, as they do in iron.", "r²SCAN puts the magnetic metals Cr, Fe and Co too low in energy beside many of their compounds, so one that has been made can seem unstable, most of all where that element is among its competing phases.", "In our tests r²SCAN made most magnetic metals' net moments too large, a few by over half. A weak moment can be several times too large, and even a large one may not be real."], "caution": "Some of these results are doubtful; see the notes after them.", "structure": {"cell": {"a": 8.789, "b": 8.751, "c": 9.061}, "sites": [["Sc", "8l", 0, 0.1738, 0.2113], ["Sc", "8m", 0.3271, 0, 0.2552], ["Sc", "8n", 0.312, 0.2659, 0], ["Fe", "4e", 0.1333, 0, 0], ["Fe", "4g", 0, 0.3774, 0], ["Co", "2b", 0, 0.5, 0.5], ["Co", "2c", 0.5, 0.5, 0]], "relaxed_in": "r²SCAN", "starting_structure": "a calculated one from the Alexandria database"}, "values": {"magnetic_order": "ferrimagnetic", "kind_of_order_is_decided_in_this_method": true, "net_moment_μB_per_formula_unit": 3.38, "magnetisation_T": 0.23, "site_moments_μB": {"Sc1": -0.2, "Sc2": -0.23, "Sc3": 0.07, "Fe1": 2.38, "Fe2": 2.2, "Co1": 1.39, "Co2": -1.21}, "spin_polarisation_at_fermi_level_percent": 16, "list_of_orders": [{"order": "the ground state's order (spins opposed in none of the Fe2–Fe2 pairs at 2.15 Å, none of the Co1–Fe1 pairs at 3.22 Å, all of the Co1–Co2 pairs at 4.38 Å and none of the Co1–Fe2 pairs at 4.66 Å)", "energy_meV_per_magnetic_atom": 0}, {"order": "Co opposed to Fe (spins opposed in none of the Fe2–Fe2 pairs at 2.15 Å, all of the Co1–Fe1 pairs at 3.22 Å, none of the Co1–Co2 pairs at 4.38 Å and all of the Co1–Fe2 pairs at 4.66 Å)", "energy_meV_per_magnetic_atom": 12.3}, {"order": "spins opposed in none of the Fe2–Fe2 pairs at 2.15 Å, none of the Co1–Fe1 pairs at 3.22 Å, all of the Co1–Co2 pairs at 4.38 Å and all of the Co1–Fe2 pairs at 4.66 Å", "energy_meV_per_magnetic_atom": 12.4}, {"order": "spins opposed in all of the Fe2–Fe2 pairs at 2.15 Å, all of the Co1–Fe1 pairs at 3.22 Å, half of the Co1–Co2 pairs at 4.38 Å and half of the Co1–Fe2 pairs at 4.66 Å", "energy_meV_per_magnetic_atom": 87}]}, "ground_state": {"method": "r²SCAN", "program": "dft", "energy_above_hull_meV_per_atom": 112}, "notes_on_the_results": {"notes": ["By their coarse meshes of k-points, the list's energies can be several meV off.", "Spins are parallel out to 3.50 Å, and opposed in all of the Co1–Co2 pairs at 4.38 Å and in all of the Co2–Fe2 pairs at 4.52 Å.", "This is the lowest state found from 38 collinear starts. The list's distances and energies, per Fe or Co atom, are from rougher runs with fewer k-points, on the structure relaxed from parallel spins. Some spins of a parallel start turned over by themselves, so there is no relaxed parallel state to compare with. The list leaves out further states, from +27 up."]}}